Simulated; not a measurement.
{"material": "amorphous B₀.₈Hf₀.₂O₁.₃₇N₀.₁₅ on monolayer WSe₂", "family": "amorphous insulators on monolayer channels", "design": {"channel": "WSe2", "host": "B", "guest": "Hf", "share": 0.2, "nitrogen": 0.1}, "what": "band alignment of amorphous B₀.₈Hf₀.₂O₁.₃₇N₀.₁₅ and monolayer WSe₂, as the mean of 15 stacks", "method": "A stack is periodic, with one perfect trigonal prismatic sheet of 12 formula units between the two faces of a film of the insulator. The film was melted and quenched alone by the learned potential PET-MAD, with every mass set to 25 u, and four hydrogens on each face, which extra anions balance (two H₂O in an oxide). Restraints kept it within 21 Å, the anions apart, and each hydrogen on an anion near its face. That potential, with D3's dispersion, laid the sheet on the film and set the stack's height. Then r²SCAN+rVV10 relaxed its atoms for up to about eight steps at Γ, and r²SCAN at one other k-point lined up the sheet and the film's middle by the potentials at their atoms. The insulator's edges are medians over 6 cells of the glass alone, which PET-MAD quenched and r²SCAN relaxed. They are from PBE0 with 1/ε∞ of exact exchange, in one snapshot of PET-MAD's zero-point and 300 K vibrations. The sheet is cut from the 2H crystal, as r²SCAN+rVV10 relaxes that. Its edges are the free sheet's in HSE06, each moved as spin–orbit coupling moves r²SCAN's. The code is our DFT code, but for the crystal, the spin–orbit shifts and the glass's ε∞, which are VASP's. The optical permittivity is from r²SCAN in VASP.", "check_against_measurements": {"summary": "This method failed its check, against 20 barriers for holes by photoemission on MoS₂ and WS₂ of one or more layers. A change of insulator was 1.31 eV off (root mean square), where 0.5 was allowed and predicting no change gives 1.28. The values were 1.0 eV off, and the worst, one each of TiO₂ and ZnO, 2.5 eV. Three changes of channel on silica were 0.95 eV off, against 0.57. Six conduction edges by internal photoemission were from 0.4 eV too low to 1.4 eV too high. These figures are from before hydrogen was tethered to the anions in the melt. The channel's gap, which the barrier for electrons subtracts, is unchecked, as are the density, the permittivity and the bonds.", "properties": {}}, "caveats": ["The barriers rest on the dipoles of the film's faces, which the potential and the assumed amount of hydrogen set, and the standard errors leave that out. The potential feels no long-range field, and nothing keeps a film unpolarised. So a stack's barriers are for the film's middle, between faces whose own can differ by 2 eV. An insulator that is grown on a sheet may meet it quite differently, and its screening of the sheet's gap isn't included.", "A stack has a gap if r²SCAN gives it over 0.3 eV at its one k-point. The others are averaged in, and the mean is unsound if they are the majority.", "By our own rule, a cell is partly crystallised if its cations' strongest Bragg peak is over half a perfect crystal's. Glassy ones have 0.15 to 0.4 of it, and some lie between.", "The hybrid's gaps of these glasses can miss those of real films by about 2 eV either way. Silica's is 9.9 eV against a measured 8.9 (Afanas'ev and Stesmans, 2000).", "The quick quench leaves defects in some films, such as molecules of water, or silicon with under four anions."], "percent_of_stacks_with_a_gap": 100.0, "channel_gap_ev": 1.763, "values": {"electron_barrier_ev": 2.152, "hole_barrier_ev": 4.079, "insulator_gap_ev": 7.993, "density_g_cm3": 3.399, "optical_permittivity": 2.592}, "standard_errors_of_sampling": {"electron_barrier_ev": 0.234, "hole_barrier_ev": 0.235, "insulator_gap_ev": 0.155, "density_g_cm3": 0.042, "optical_permittivity": 0.039}, "standard_deviation_between_stacks_ev": 0.839, "with_the_glass_edges_from": {"r2scan": {"electron_barrier_ev": 1.197, "hole_barrier_ev": 2.239}, "hse06": {"electron_barrier_ev": 1.502, "hole_barrier_ev": 2.996}, "dielectric_dependent_pbe0_at_rest": {"electron_barrier_ev": 2.345, "hole_barrier_ev": 4.193}}, "partly_crystallised_but_counted_with_the_rest": {"stacks": "0 of 15", "cells_of_the_glass": "0 of 6"}, "estimate_for_four_sheets": {"how": "No such stack was calculated. Four free sheets' edges are placed by the potentials at their outermost sheet's atoms, in the monolayer's line-up. They are from a 6×6 k-mesh, which can widen the gap by about 0.1 eV.", "electron_barrier_ev": 2.268, "hole_barrier_ev": 4.136, "channel_gap_ev": 1.59}, "definitions": "The barrier for holes is the channel's valence edge less the insulator's, and that for electrons is the insulator's conduction edge less the channel's. By our own rule, the glass's valence edge passes over one filled level for every 20 anions, which in oxides usually puts it 0.2 to 0.7 eV under the highest, and with nitrogen can put it further. Its conduction edge passes over up to as many empty levels that are spread over fewer than ten atoms.", "run_times": ["r²SCAN and HSE06 on the channel in our DFT code, 2 runs (3 to 12 atoms): 24 to 45 s each on 16 vCPUs (AMD EPYC, Intel Xeon).", "melt, quench and vibrations of the glass with PET-MAD, 6 runs (126 atoms): 2,631 to 3,437 s each on 4 vCPUs (AMD EPYC).", "r²SCAN relaxation of the glass in our DFT code, 6 runs (126 atoms): 269 to 983 s each on 16 vCPUs (AMD EPYC, Intel Xeon).", "levels of the glass in our DFT code, once with HSE06 and twice with dielectric-dependent PBE0, 6 runs (126 atoms): 377 to 813 s each on 16 vCPUs (AMD EPYC, Intel Xeon).", "melt and quench of the film with PET-MAD, 16 runs (163 atoms): 1,675 to 3,183 s each on 4 vCPUs (AMD EPYC, Intel Xeon).", "relaxation of the sheet on the film with PET-MAD and D3, 16 runs (199 atoms): 659 to 969 s each on 4 vCPUs (AMD EPYC).", "r²SCAN+rVV10 relaxation of the stack in our DFT code, 15 runs (199 atoms): 101 to 188 s each on 16 vCPUs (AMD EPYC).", "r²SCAN+rVV10 relaxation of the stack in our DFT code, with no result as it stopped with an error, 2 runs: 272 to 285 s each on 16 vCPUs (AMD EPYC)."]}